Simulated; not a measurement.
{"formula": "TaRuSb", "space_group": "F-43m", "property": "surface energy and band edges", "of": {"face": "(1 0 0)", "termination": "half a plane of Ru, with TaSb at 1.54 Å beneath it as cut"}, "method": {"name": "r²SCAN on a slab, with HSE06 for the band edges that are marked so", "program": "dft", "known_error": "In our tests on ten faces, ionisation energies were on average 0.4 eV off in HSE06 and 0.8 in r²SCAN, and up to 1.1 and 1.7 too low (MgO), and seven faces' affinities 0.3 and 0.4 eV off on average, and up to 0.9 and 1.2; the surface energy is untested."}, "notes": ["The band edges given are the crystal's own.", "The surface stress is rough: in our test on one face of a metal, it went from 0.8 to 1.9 N/m with the mesh and the thickness.", "The cut leaves half of one plane on each side, and a face that ends in a whole plane can have very different values.", "The cut breaks 10.6 Ru–Sb (2.66 Å), 10.6 Ta–Ru (2.66 Å) and 10.6 Ta–Sb (3.08 Å) bonds per nm², for the two new faces together.", "The slab is bare and stoichiometric. A learned potential (PET-OMat) chose its cut and starting positions, from which r²SCAN relaxed it, with its middle held. A reconstruction may have been missed.", "The values leave out spin–orbit coupling."], "caution": "Some of these results are doubtful; see the notes after them.", "structure": {"cell": {"a": 6.153}, "sites": [["Ta", "4a", 0, 0, 0], ["Ru", "4c", 0.25, 0.25, 0.25], ["Sb", "4b", 0.5, 0.5, 0.5]], "relaxed_in": "r²SCAN", "starting_structure": "a calculated one from the Materials Project", "slab": {"atoms": 42, "thickness_A": 21.5, "surface_cell": {"a": 6.15, "b": 6.15, "gamma": 90.0}}}, "values": {"surface_energy_J_per_m2": 2.29, "ionisation_energy_eV": 4.37, "electron_affinity_eV": 3.51, "ionisation_energy_hse06_eV": 4.58, "electron_affinity_hse06_eV": 3.28, "work_function_eV": 3.75, "gap_at_face_eV": 0.0, "tensile_surface_stress_averaged_over_directions_N_per_m": 1.9, "outer_atoms_move_out_from_slab_middle_A": {"Ru": -0.33}}, "ground_state": {"method": "r²SCAN", "program": "dft", "energy_above_hull_meV_per_atom": 0, "magnetic_order": "none"}, "notes_on_the_results": {"notes": ["The face has states of its own at the Fermi level. Moments or a larger reconstruction could open a gap and lower the energy.", "The band edges in HSE06 rest on its gap for the crystal, of 1.30 eV. In our tests on eight semiconductors of Ru or Ir, HSE06's gaps were 0.3 eV wider than measured on average, and r²SCAN's were the nearer in six.", "HSE06 was run on a mesh that is coarse for a slab with no gap, so its band edges are less sure.", "The remaining notes are on the crystal's structure and ground state.", "Without spin–orbit coupling, a narrow gap in r²SCAN of a compound of Sb, Te, Hg or Tl can be too wide as well as too narrow."]}, "run_times": {"this_property": ["The learned potential PET-OMat, first guess at the structure, which DFT may not use (3 atoms): 7 s on 4 vCPUs (Intel Xeon).", "The learned potential PET-OMat, screening and relaxations of candidate slabs, 3 runs (at most 128 atoms): from 23 s (1 face) to 2.0 min (7 faces) on 16 vCPUs (AMD EPYC), summing to 2.9 min.", "r²SCAN relaxation in a fixed cell, 3 runs (cell with vacuum): from 28 s (12 atoms, 16 k-points, 6 steps) to 84 s (21 atoms, 12 k-points, 5 steps) on 4 vCPUs (Intel Xeon), summing to 2.8 min.", "r²SCAN relaxation in a fixed cell, 4 runs (cell with vacuum): from 12 s (18 atoms, 36 k-points, 5 steps) to 53 s (42 atoms, 36 k-points, 2 steps) on 16 vCPUs (AMD EPYC), summing to 2.2 min.", "r²SCAN relaxation in a fixed cell (30 atoms, 36 k-points, cell with vacuum, 4 steps): 5 s on one H100 GPU.", "r²SCAN single point, 8 runs (cell with vacuum): from 13 s (21 atoms, 35 k-points) to 1.7 min (30 atoms, 81 k-points) on 16 vCPUs, summing to 5.7 min.", "r²SCAN single point, 11 runs: from 6 s (3 atoms, 175 k-points) to 43 s (30 atoms, 16 k-points, cell with vacuum) on 4 vCPUs, summing to 3.7 min.", "r²SCAN single point with band energies (30 atoms, 35 k-points, bands at 26 k-points, cell with vacuum): 53 s on 16 vCPUs (AMD EPYC).", "r²SCAN single point with band energies, 2 runs (3 atoms, bands at 1 k-point): 5 s (6×6×6 k-mesh) and 5 s (5×5×5 k-mesh) on 4 vCPUs (AMD EPYC).", "HSE06 single point with band energies (3 atoms, 6×6×6 k-mesh, bands at 3 k-points): 10 s on 16 vCPUs (Intel Xeon 6975P-C).", "HSE06 single point, 3 runs (cell with vacuum): from 58 s (12 atoms, 25 k-points) to 42 min (30 atoms, 16 k-points) on 16 vCPUs (AMD EPYC), summing to 47 min.", "Together these used 16 vCPU-hours and 5 s of an H100.", "These runs were for 4 cuts of its faces together."]}}